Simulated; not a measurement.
{"title": "The residual resistivity of amorphous Ti36Si24C40", "composition, at.%": {"Ti": 35.7, "Si": 24.3, "C": 40.0}, "series": ["The residual resistivity of amorphous Ti–Si–C with Ti:Si about 3:2", "The residual resistivity of amorphous Ti–Si–C with about 40 at.% C"], "method": "The Kubo–Greenwood formula, summed by our own script on the levels and velocities of plane-wave PAW DFT in VASP 6.6.1, in r²SCAN, PBEsol and LDA, all on structures that PBEsol relaxed at 520 eV on 2×2×2 k-points. Each method has one self-consistent run on each cell, on 8 other inequivalent k-points, at 400 eV, with a Gaussian smearing of 0.1 eV and the PBE PAW datasets C, Si and Ti_pv. The runs have no spin, and no moments were tried. A periodic cell conducts perfectly by itself, so each one's conductivity, as a mean over directions, was summed with an added scattering rate η of 0.1 to 0.5 eV (a Lorentzian's half width), and fitted to 1/(ρ + aη) + cη. The result is the cells' mean ρ, and the extrapolation is our own. The atoms are at rest, so it leaves out phonons, as well as grain boundaries, surfaces, spin–orbit coupling and localisation beyond the cell.", "structures found by": "Three glasses of 140 atoms in a cube were quenched on the learned potential PET-MAD-XS, which has no spin, with every mass set to 40 u. Each random packing was held at 4200 K for 4 ps, cooled to 1260 K at a fixed volume, in 20 ps, and then further at zero pressure. The learned potential PET-MAD relaxed its atoms, and PBEsol then relaxed those and its volume. That is a far faster quench than any real one, and a deposited film may be less dense, differently ordered, partly crystalline or of several phases.", "our tests": "We haven't tested the size of the glass's cell, or the speed of its quench.", "lab check": "This method missed its lab check on glasses. r²SCAN (or PBEsol, for one with moments) was off by a factor of 1.5 on average, where our limit for passing is 1.35, against the measured resistivities of 14 amorphous alloys of transition metals with Si, Al or N. It was too low for 12 of them, and sevenfold too low for the richest in Si. It also put two of Ti with Si in the wrong order, among three pairs that differ only in composition. All were of two elements, only one had N, and none had Cu, Ru, Rh, Ir, B, C, O or two transition metals.", "doubts": ["In our lab check, glasses with 65% of Si or more came out too low, by up to sevenfold.", "Some of these results are doubtful; see the notes after them."], "results": {"r²SCAN": {"the residual resistivity, in µΩ·cm": 243, "the same from each cell alone, µΩ·cm": [237, 238, 256], "the same from η of 0.2 to 0.6 eV, µΩ·cm": 242, "states at the Fermi level, per eV and atom": 0.36}, "PBEsol": {"the residual resistivity, in µΩ·cm": 230, "the same from each cell alone, µΩ·cm": [222, 224, 244], "the same from η of 0.2 to 0.6 eV, µΩ·cm": 228, "states at the Fermi level, per eV and atom": 0.4}, "LDA": {"the residual resistivity, in µΩ·cm": 230, "the same from each cell alone, µΩ·cm": [222, 224, 245], "the same from η of 0.2 to 0.6 eV, µΩ·cm": 228, "states at the Fermi level, per eV and atom": 0.41}}, "the methods' range, as % of their mean": 6, "each element's rough share of the states at the Fermi level within the atoms' spheres, in r²SCAN, %": {"Ti": 83, "Si": 7, "C": 10}, "the relaxed cells, in PBEsol": {"density, g/cm³": 4.08, "shortest and typical distance from an atom of the first element to the nearest of the second, Å": {"Si–Si": [2.29, 2.43], "Si–Ti": [2.42, 2.57], "Si–C": [1.79, 1.91], "Ti–Ti": [2.7, 2.86], "Ti–C": [1.95, 2.08], "C–C": [1.35, 1.46]}}, "the first cell": {"vectors, Å": [[11.833, 0.0, 0.0], [0.0, 11.833, 0.0], [0.0, 0.0, 11.833]], "atoms, Å": [["C", 10.89, 8.42, 1.99], ["C", 2.09, 10.47, 0.62], ["C", 5.66, 1.98, 3.52], ["C", 10.55, 4.4, 10.55], ["C", 1.66, 0.11, 3.0], ["C", 2.53, 1.11, 3.5], ["C", 7.92, 2.38, 10.96], ["C", 5.62, 11.08, 2.94], ["C", 0.17, 8.04, 5.87], ["C", 6.93, 2.0, 0.03], ["C", 7.85, 8.88, 7.12], ["C", 6.65, 2.74, 4.41], ["C", 10.55, 0.72, 10.56], ["C", 11.16, 1.04, 9.29], ["C", 4.73, 11.02, 1.79], ["C", 2.29, 1.76, 6.65], ["C", 5.54, 4.94, 1.38], ["C", 0.97, 8.86, 10.25], ["C", 9.49, 2.97, 7.49], ["C", 5.58, 2.57, 7.89], ["C", 10.32, 9.5, 8.86], ["C", 6.48, 8.26, 3.28], ["C", 6.41, 5.29, 10.66], ["C", 4.18, 4.23, 4.72], ["C", 7.12, 2.33, 5.64], ["C", 8.18, 0.11, 2.19], ["C", 8.79, 5.08, 1.94], ["C", 7.84, 11.13, 1.11], ["C", 0.87, 2.0, 6.66], ["C", 4.97, 2.33, 2.38], ["C", 9.56, 10.08, 4.67], ["C", 7.54, 10.39, 9.7], ["C", 4.14, 0.28, 5.56], ["C", 5.93, 7.88, 0.43], ["C", 2.51, 6.61, 4.37], ["C", 8.41, 3.57, 8.27], ["C", 4.7, 5.77, 2.16], ["C", 9.31, 6.97, 10.01], ["C", 0.96, 4.08, 3.94], ["C", 3.11, 11.18, 8.33], ["C", 8.68, 7.79, 6.89], ["C", 8.94, 11.68, 7.19], ["C", 3.97, 9.28, 4.48], ["C", 1.22, 11.43, 0.09], ["C", 5.19, 4.53, 10.43], ["C", 3.58, 4.21, 5.94], ["C", 3.1, 9.19, 3.28], ["C", 7.51, 4.7, 7.94], ["C", 2.48, 3.63, 1.36], ["C", 11.54, 9.65, 2.39], ["C", 5.92, 1.62, 8.79], ["C", 7.85, 8.4, 2.75], ["C", 8.55, 5.89, 0.81], ["C", 10.59, 6.34, 4.22], ["C", 6.65, 10.41, 5.5], ["C", 2.28, 2.36, 0.79], ["Si", 3.34, 7.97, 7.45], ["Si", 3.51, 4.99, 9.61], ["Si", 2.26, 7.07, 1.19], ["Si", 4.3, 1.29, 10.73], ["Si", 11.62, 6.73, 1.23], ["Si", 7.89, 6.01, 6.73], ["Si", 10.51, 4.22, 6.51], ["Si", 2.52, 2.54, 9.82], ["Si", 5.64, 6.75, 6.16], ["Si", 8.32, 10.09, 11.4], ["Si", 8.36, 11.43, 5.39], ["Si", 9.57, 0.87, 3.06], ["Si", 7.05, 5.77, 4.48], ["Si", 3.27, 6.1, 6.0], ["Si", 10.84, 11.56, 4.72], ["Si", 8.81, 3.24, 2.46], ["Si", 3.84, 7.74, 9.72], ["Si", 10.87, 2.3, 1.57], ["Si", 0.92, 8.04, 7.52], ["Si", 11.66, 4.03, 0.22], ["Si", 5.79, 8.47, 7.87], ["Si", 5.75, 9.69, 4.11], ["Si", 4.78, 10.72, 8.93], ["Si", 1.79, 10.38, 7.2], ["Si", 1.32, 10.03, 3.39], ["Si", 0.32, 5.58, 7.75], ["Si", 10.69, 10.88, 11.53], ["Si", 1.69, 7.11, 10.51], ["Si", 0.21, 10.12, 9.06], ["Si", 0.08, 2.87, 5.12], ["Si", 9.26, 5.09, 4.71], ["Si", 10.05, 6.03, 11.38], ["Si", 2.25, 5.02, 0.09], ["Si", 4.89, 11.06, 11.67], ["Ti", 6.52, 9.56, 1.49], ["Ti", 8.48, 8.56, 9.06], ["Ti", 10.35, 6.83, 6.37], ["Ti", 3.59, 2.18, 4.83], ["Ti", 2.46, 10.4, 10.34], ["Ti", 6.68, 0.46, 10.25], ["Ti", 10.64, 1.23, 7.25], ["Ti", 6.79, 3.44, 9.56], ["Ti", 9.32, 9.99, 2.47], ["Ti", 2.94, 0.49, 1.23], ["Ti", 7.95, 8.61, 4.97], ["Ti", 9.4, 11.35, 9.25], ["Ti", 0.58, 1.47, 11.34], ["Ti", 3.67, 11.23, 3.69], ["Ti", 9.11, 2.52, 4.92], ["Ti", 9.67, 5.26, 8.88], ["Ti", 11.05, 8.54, 4.23], ["Ti", 4.44, 3.21, 0.58], ["Ti", 6.25, 0.82, 1.6], ["Ti", 5.51, 4.11, 3.3], ["Ti", 4.81, 6.26, 11.76], ["Ti", 1.26, 2.43, 2.66], ["Ti", 2.67, 4.95, 3.02], ["Ti", 5.8, 3.9, 6.34], ["Ti", 4.38, 10.24, 6.32], ["Ti", 11.03, 4.68, 2.77], ["Ti", 11.74, 11.71, 1.93], ["Ti", 7.22, 4.17, 0.54], ["Ti", 4.11, 1.06, 7.47], ["Ti", 11.21, 7.69, 9.43], ["Ti", 9.62, 2.56, 9.8], ["Ti", 1.38, 0.79, 8.39], ["Ti", 0.85, 4.55, 9.89], ["Ti", 7.08, 10.66, 7.62], ["Ti", 0.71, 5.83, 5.04], ["Ti", 5.91, 9.12, 10.49], ["Ti", 9.44, 7.03, 2.58], ["Ti", 0.58, 9.1, 0.46], ["Ti", 4.25, 7.34, 3.44], ["Ti", 5.93, 6.03, 8.75], ["Ti", 7.74, 1.67, 7.41], ["Ti", 2.09, 8.56, 5.22], ["Ti", 1.5, 0.31, 5.31], ["Ti", 6.08, 0.55, 4.91], ["Ti", 3.56, 9.25, 1.14], ["Ti", 9.04, 1.02, 0.35], ["Ti", 2.34, 3.75, 7.42], ["Ti", 9.84, 9.74, 6.83], ["Ti", 7.57, 6.9, 11.2], ["Ti", 6.76, 6.6, 2.06]]}, "notes_on_the_results": {"doubts": ["Up to 41 of a cell's light atoms ended within 1.6 Å of another, and so are bonded to each other.", "A relaxation stopped early, with forces of up to 0.35 eV/Å and pressures of up to 0.2 GPa."]}, "run_times": ["melting and quenching, on the learned potential PET-MAD-XS, 3 runs (140 atoms): 637 to 699 s each on 4 vCPUs (Intel Xeon).", "relaxations with the learned potential PET-MAD, and not DFT, 3 runs (140 atoms): 19 to 63 s each on 4 vCPUs (Intel Xeon).", "PBEsol relaxation, in VASP, 10 runs (140 atoms): 1,104 to 2,937 s each on 32 vCPUs (AMD EPYC, Intel Xeon).", "r²SCAN single point with optical matrix elements, in VASP, 3 runs (140 atoms): 588 to 995 s each on 32 vCPUs (AMD EPYC).", "PBEsol single point with optical matrix elements, in VASP, 3 runs (140 atoms): 573 to 868 s each on 32 vCPUs (AMD EPYC).", "LDA single point with optical matrix elements, in VASP, 3 runs (140 atoms): 385 to 755 s each on 32 vCPUs (AMD EPYC, Intel Xeon)."]}